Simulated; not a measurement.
{"formula": "YScO2(O2)", "space_group": "Cm", "property": "lattice thermal conductivity", "of": {"temperature_K": 300}, "method": {"name": "the phonons' Boltzmann equation with three-phonon, four-phonon and isotope scattering, and wave-like tunnelling between branches, on forces from r²SCAN", "program": "Our DFT code, phono3py 4.13 and FourPhonon 1.3, with our own scripts for the force constants", "known_error": "In our test of r²SCAN near 300 K on 44 crystals that are bonded in three dimensions, it lay typically 13% above single crystals' measured values and 50% above polycrystals', and one in ten was off by a factor of 2."}, "notes": ["Y and Sc are ordered here on sites with like surroundings, over which a real sample may mix them at random. The conductivity is the ordered model's. Scattering by disorder is left out, so the disordered alloy's may be several times lower, above all where it mixes unlike masses.", "The conductivity is a mean over directions, for the perfect lattice as it is at 0 K, whether or not that survives to this temperature.", "The force constants were fitted to the forces in 244 randomly displaced supercells, with Born charges found by perturbation theory in our DFT code with r²SCAN.", "The strongest bonds set the cubic forces' share, which says little of a loosely held atom.", "The carriers' medians are weighted by the heat that each mode carries, and that of the free path needn't be the product of the other two. These medians follow whichever modes still carry the heat, so more scattering can raise them.", "Branches are counted from the lowest at each wavevector.", "The phonons' mesh has 1,890 wavevectors, and a listed mode's share of the heat is that of all its equivalent wavevectors together. The modes nearest Γ also stand for the longer waves that the mesh misses, so their shares, and those of the lowest frequencies, depend on the mesh.", "Tunnelling between branches is in the conductivity, and is left out of the shares of the heat and of the medians.", "The grains' walls are taken to scatter every phonon. The values by axis within one grain have the bulk crystal's tunnelling.", "Wavevectors q are in the reciprocal axes of the conventional cell.", "The remaining notes are on the crystal's structure and ground state.", "The gap in r²SCAN is typically 20 to 30% too narrow, by our tests."], "structure": {"cell": {"a": 6.687, "b": 3.558, "c": 5.945, "beta": 96.06}, "sites": [["Y", "2a", 0, 0, 0], ["Sc", "2a", 0.3608, 0, 0.4551], ["O", "2a", 0.038, 0, 0.3874], ["O", "2a", 0.3278, 0, 0.0969], ["O", "2a", 0.5855, 0, 0.7637], ["O", "2a", 0.7762, 0, 0.6639]], "relaxed_in": "r²SCAN", "starting_structure": "a calculated one from the Alexandria database"}, "values": {"conductivity_W_per_m_K": 12, "conductivity_by_axis_W_per_m_K": {"a": 14, "b": 12, "c": 11}, "isotopically_pure_conductivity_W_per_m_K": 12, "conductivity_in_100_nm_grains_W_per_m_K": 8.2, "conductivity_by_axis_within_one_100_nm_grain_W_per_m_K": {"a": 9.5, "b": 8.2, "c": 6.8}, "frequency_below_which_heat_is_carried_in_100_nm_grains_cm-1": {"50%": 123, "90%": 254}, "percent_of_heat_by_the_lowest_three_branches_in_100_nm_grains": 76, "lattice_thermal_diffusivity_mm2_per_s": 4.6, "isochoric_heat_capacity_MJ_per_m3_K": 2.71, "heat_carriers": {"median_free_path_nm": 35, "median_speed_km_per_s": 3.9, "median_lifetime_ps": 7.9, "percent_of_heat_capacity_that_carries_half_the_heat": 1.3}, "frequency_below_which_heat_is_carried_cm-1": {"50%": 95, "90%": 217}, "percent_of_heat_by_frequency_cm-1": {"0 to 50": 22, "50 to 100": 29, "100 to 150": 24, "150 to 200": 12, "200 to 250": 7, "250 to 300": 3, "over 300": 4}, "percent_of_heat_by_branch": {"1": 25, "2": 32, "3": 26, "4": 5, "5": 5, "6": 1, "7 to 18": 5}, "modes_that_carry_the_most_heat": [{"branch": 2, "at": "q = (0, 1/15, 0)", "equivalent_wavevectors": 2, "frequency_cm-1": 29, "speed_km_per_s": 4.7, "lifetime_ps": 120, "percent_of_heat": 2.4}, {"branch": 3, "at": "q = (0, 0, 1/9)", "equivalent_wavevectors": 2, "frequency_cm-1": 45, "speed_km_per_s": 7.2, "lifetime_ps": 44, "percent_of_heat": 2.0}, {"branch": 3, "at": "q = (0, 1/15, 1/9)", "equivalent_wavevectors": 4, "frequency_cm-1": 68, "speed_km_per_s": 7.5, "lifetime_ps": 21, "percent_of_heat": 1.9}, {"branch": 2, "at": "q = (0, 0, 1/9)", "equivalent_wavevectors": 2, "frequency_cm-1": 30, "speed_km_per_s": 5.4, "lifetime_ps": 64, "percent_of_heat": 1.7}, {"branch": 3, "at": "q = (0, 1/15, 0)", "equivalent_wavevectors": 2, "frequency_cm-1": 45, "speed_km_per_s": 7.0, "lifetime_ps": 39, "percent_of_heat": 1.7}, {"branch": 2, "at": "q = (1/7, 1/15, 0)", "equivalent_wavevectors": 4, "frequency_cm-1": 47, "speed_km_per_s": 4.8, "lifetime_ps": 38, "percent_of_heat": 1.5}, {"branch": 2, "at": "q = (1/7, 0, 0)", "equivalent_wavevectors": 2, "frequency_cm-1": 34, "speed_km_per_s": 5.2, "lifetime_ps": 48, "percent_of_heat": 1.4}, {"branch": 3, "at": "q = (1/7, 0, 0)", "equivalent_wavevectors": 2, "frequency_cm-1": 55, "speed_km_per_s": 8.0, "lifetime_ps": 20, "percent_of_heat": 1.4}], "heat_capacity_weighted_anharmonic_linewidth_percent_of_frequency": 1.6, "cubic_forces_at_classical_thermal_displacements_percent_of_harmonic": 17, "four_phonon_percent_of_heat_carrying_phonons_scattering": 3, "tunnelling_percent_of_conductivity": 2}, "ground_state": {"method": "r²SCAN", "program": "our DFT code", "energy_above_hull_meV_per_atom": 76, "magnetic_order": "none"}, "repeats": [{"of": "the phonons' Boltzmann equation", "report": ["Lattice thermal conductivity at 300 K: 12.1 W/(m K), as a mean over directions. phono3py solved the phonons' Boltzmann equation with three-phonon and isotope scattering, and FourPhonon's rates of four-phonon scattering. The force constants were fitted to the forces of VASP's r²SCAN in 244 randomly displaced supercells, with Born charges found by perturbation theory in our DFT code with r²SCAN. VASP repeated the displaced supercells, on our DFT code's structure, and its restoring forces differ by 1.3%. The whole fit was made again, to its forces alone.", "It is 13.4 along a, 12.0 along b and 11.0 along c.", "The heat capacity is 2.71 MJ/(m³ K). In displacements as large as classical thermal motion's, the cubic forces are 17% of the harmonic ones. The strongest bonds set that figure, which says little of a loosely held atom. Over all the modes, most of which carry little heat, the phonons' widths are on average 1.6% of their frequencies. Four-phonon collisions make 4% of the scattering of those that carry the heat.", "Half of the heat is carried by phonons below 94 cm⁻¹, and nine tenths below 216, in a spectrum that reaches 930 and whose widest gap runs from 627 to 905. Half is carried by free paths of over 35 nm, in modes that hold 1.3% of the heat capacity. Half is carried by phonons that are faster than 3.9 km/s, and half by those that live longer than 8.0 ps. These medians follow whichever modes still carry the heat, so more scattering can raise them.", "It would be 4% higher without four-phonon scattering, the same with one isotope of each element, and 1% lower by relaxation times, which treat every collision as resisting the flow. Tunnelling between modes gives 2% of it, or 0.23 W/(m K), which is left out of the shares of the heat above. Our own correction for the longest sound waves, which phono3py's mesh samples poorly, gives 11% of it. In grains of 100 nm, whose walls scatter every phonon, it is 8.04 W/(m K), or 66% as much.", "Any Born charges are our DFT code's, and the same programs solved the Boltzmann equation for both."], "run_times": {"this_calculation": ["phono3py and FourPhonon, phonon Boltzmann transport with three-phonon scattering and randomly sampled four-phonon processes, after a fit of force constants to given forces (6 atoms, 1,890 three-phonon q-points): 7.4 min on 16 vCPUs (Intel Xeon)."]}}], "notes_on_the_results": {"notes": ["The conductivity would be 4% higher without four-phonon scattering, and 1% lower in the relaxation-time approximation.", "Our own correction for the longest sound waves, which phono3py's mesh samples poorly, gives 11% of the conductivity.", "By the fitted force constants, the lowest optical mode at Γ is 166 cm⁻¹, moving the atoms mostly along b, with 51% of its kinetic energy on Sc, 37% on Y and 12% on O; and the lowest mode of the waves that double the cell, at q = (0, 0, 1/2), is 101 cm⁻¹, moving the atoms mostly along b, with 71% of its kinetic energy on Y, 17% on O and 12% on Sc.", "A separate calculation of its harmonic spectrum, by frozen waves, found no imaginary mode at its own wavevectors."]}, "run_times": {"this_property": ["Our DFT code, r²SCAN single point, 248 runs: from 5 s (18 atoms, 2×2×2 k-mesh) to 21 s (30 atoms, 16 k-points) on 4 vCPUs (AMD EPYC), summing to 39 min.", "Our DFT code, r²SCAN DFPT permittivity and Born charges with their ground state (6 atoms, 128 k-points, further k-points of its own for the field's response): 7 s on 4 vCPUs (AMD EPYC).", "phono3py and FourPhonon, phonon Boltzmann transport with three-phonon scattering and randomly sampled four-phonon processes, after a fit of force constants to given forces (6 atoms, 1,890 three-phonon q-points): 7.9 min on 16 vCPUs (Intel Xeon)."]}}